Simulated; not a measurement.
{"formula": "Sr2Pd3GaAl4", "space_group": "P-4m2", "property": "relaxed structure and formation energy", "method": {"name": "r²SCAN", "program": "dft", "known_error": "On alloys and other crystals with few anions or none in our tests, it missed measured formation enthalpies by 0.05 eV per atom and volumes by 1.5% on average. Its competing phases and elements may have used any of our builds. Put on one zero, their energies agreed within 0.13 meV per atom in nine of ten, but about one magnetic run in fifty ended in another state."}, "notes": ["A learned potential took the relaxation's first steps, and DFT finished it. No distortion of lower symmetry was looked for, except any that an order of spins or orbitals brings, so the crystal may be unstable against one.", "The hull is built from a list of measured and predicted phases of these elements, in the same method. Most of those were relaxed by a learned potential and then loosely by DFT, which in a few left the potential's cell as it was.", "In our tests the cohesive energies of 22 transition metals missed by 0.4 eV per atom on average, and a compound carries its elements' errors in proportion.", "The states at the Fermi level are averaged over about 0.1 eV.", "A label such as Pd1 counts that element's sites, in the structure's order.", "Our list of phases has no other structure of this formula, so none was compared."], "values": {"formation_energy_eV_per_atom": -0.671, "energy_above_hull_meV_per_atom": 68, "cohesive_energy_eV_per_atom": 3.98, "band_gap_eV": 0.0, "states_at_fermi_level_per_eV_per_atom": 0.57, "unenhanced_sommerfeld_coefficient_mJ_per_K2_per_mol_of_atoms": 1.36, "density_g_per_cm3": 5.5, "volume_Å3_per_atom": 20.29, "magnetic_order": "none", "dimensions_of_bonding": 3, "is_polar": false, "nearest_neighbours_Å": {"Pd–Al": 2.55, "Ga–Al": 2.59, "Sr–Al": 3.33}, "neighbours": {"Sr": "8 Al (4 at 3.33 and 4 at 3.46 Å), 6 Pd (2 at 3.39 and 4 at 3.40 Å) and 2 Ga at 3.39 Å", "Pd1": "4 Al at 2.59 Å, 4 Ga at 3.11 Å and 4 Sr at 3.39 Å [distorted cuboctahedron]", "Pd2": "5 Al (4 at 2.55 and 1 at 2.57 Å) and 4 Sr at 3.40 Å", "Ga": "4 Al at 2.59 Å, 4 Pd at 3.11 Å and 4 Sr at 3.39 Å [distorted cuboctahedron]", "Al1 and Al2": "4 Pd at 2.55 Å, 4 Al at 3.11 Å and 4 Sr at 3.46 Å", "Al3": "3 Pd (1 at 2.57 and 2 at 2.59 Å), 2 Ga at 2.59 Å and 4 Sr at 3.33 Å"}, "lowest_mixture_of_other_formulas": [{"formula": "Sr2Pd4Al5", "space_group": "Pnma", "share_of_atoms": 0.55, "formation_energy_eV_per_atom": -0.77, "structure_is_from": "the Materials Project"}, {"formula": "SrPdAl2", "space_group": "Cmcm", "share_of_atoms": 0.2, "formation_energy_eV_per_atom": -0.665, "structure_is_by_analogy": true}, {"formula": "SrGa2", "space_group": "P6/mmm", "share_of_atoms": 0.15, "formation_energy_eV_per_atom": -0.602, "structure_is_from": "the Materials Project"}, {"formula": "PdAl", "space_group": "P2_13", "share_of_atoms": 0.1, "formation_energy_eV_per_atom": -0.926, "structure_is_from": "the Materials Project"}], "energy_above_that_mixture_meV_per_atom": 68}, "structure": {"cell": {"a": 4.397, "c": 10.492}, "sites": [["Sr", "2g", 0, 0.5, 0.2456], ["Pd", "1a", 0, 0, 0], ["Pd", "2g", 0, 0.5, 0.624], ["Ga", "1b", 0.5, 0.5, 0], ["Al", "1c", 0.5, 0.5, 0.5], ["Al", "1d", 0, 0, 0.5], ["Al", "2g", 0, 0.5, 0.8693]], "relaxed_in": "r²SCAN", "before_relaxation": {"source": "a calculated one from the Alexandria database", "space_group": "P-4m2", "cell": {"a": 4.357, "c": 10.847}, "sites": [["Sr", "2g", 0, 0.5, 0.2494], ["Pd", "1a", 0, 0, 0], ["Pd", "2g", 0, 0.5, 0.6262], ["Ga", "1b", 0.5, 0.5, 0], ["Al", "1c", 0.5, 0.5, 0.5], ["Al", "1d", 0, 0, 0.5], ["Al", "2g", 0, 0.5, 0.8662]]}}, "notes_on_the_results": {"notes": ["The formation energy is relative to fcc Sr (ferromagnetic in r²SCAN, unlike the real metal; the moments lower that metal by about 8 meV per Sr atom), fcc Pd (ferromagnetic in r²SCAN, unlike the real metal; the moments lower that metal by about 10 meV per Pd atom), α-Ga and fcc Al.", "No lower state came from starting with parallel spins."]}, "run_times": {"relaxation_and_ground_state": ["The learned potential PET-MAD, first guess at the structure, which DFT may not use (10 atoms): 12 s on 4 vCPUs (AMD EPYC).", "r²SCAN single point, 5 runs (10 atoms): from 15 s (192 k-points, light settings) to 29 s (192 k-points, spin-polarised, light settings) on 4 vCPUs (AMD EPYC), summing to 1.9 min.", "r²SCAN relaxation (10 atoms, 196 k-points, 4 steps): 9 s on 16 vCPUs (AMD EPYC).", "r²SCAN single point with band energies (10 atoms, 256 k-points, bands at 121 k-points): 12 s on 16 vCPUs (AMD EPYC).", "Together these used 14 vCPU-minutes."]}}